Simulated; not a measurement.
{"formula": "Rb2KScF6", "space_group": "I4/m", "property": "dielectric response", "method": {"name": "r²SCAN perturbation theory, at 0 K", "program": "dft", "known_error": "In our tests against measurements, in r²SCAN, electronic permittivities under 5, in transition metals' compounds, were typically 10% off (4 crystals), and static ones under 20 were 4% off (85, mostly measured at room temperature)."}, "notes": ["The indices and the reflectance, at normal incidence, hold well below the gap and above the vibrations, and the polarisability is by Clausius and Mossotti's relation. A single permittivity is a mean over directions, and the single index and the reflectance follow from the mean electronic permittivity. The principal indices are listed lowest first, and the birefringence is their spread.", "Tensors have x along a and y in the plane of a and b, and a Born tensor is that of the atom at its site's listed position, with a row for each direction of the field. An element's sites are numbered in the structure's order.", "The listed frequencies are harmonic, at Γ and transverse, with each degenerate set given once. Stability away from Γ wasn't calculated.", "The remaining notes are on the crystal's structure and ground state.", "The gap of a halide in r²SCAN is typically 25 to 35% too narrow, by our tests."], "caution": "Some of these results are doubtful; see the notes after them.", "structure": {"cell": {"a": 6.298, "c": 9.151}, "sites": [["Rb", "4d", 0, 0.5, 0.25], ["K", "2a", 0, 0, 0], ["Sc", "2b", 0, 0, 0.5], ["F", "4e", 0, 0, 0.2789], ["F", "8h", 0.2239, 0.3379, 0]], "relaxed_in": "r²SCAN", "starting_structure": "a measured one from the Crystallography Open Database"}, "values": {"static_permittivity": 7.84, "electronic_permittivity": 2.06, "ionic_permittivity": 5.78, "refractive_index": 1.44, "principal_refractive_indices": [1.434, 1.434, 1.44], "birefringence": 0.006, "reflectance_below_the_gap": 0.032, "electronic_polarisability_Å3_per_formula_unit": 11.3, "static_permittivity_tensor": [[8.71, 0, 0], [0, 8.71, 0], [0, 0, 6.11]], "electronic_permittivity_tensor": [[2.06, 0, 0], [0, 2.06, 0], [0, 0, 2.07]], "born_charges_e": [{"site": "Rb", "mean": 1.21, "tensor": [[1.17, -0.01, 0], [0.01, 1.17, 0], [0, 0, 1.29]]}, {"site": "K", "mean": 1.23, "tensor": [[1.23, 0.03, 0], [-0.03, 1.23, 0], [0, 0, 1.23]]}, {"site": "Sc", "mean": 3.34, "tensor": [[3.36, 0, 0], [0, 3.36, 0], [0, 0, 3.31]]}, {"site": "F1", "mean": -1.16, "tensor": [[-0.89, 0, 0], [0, -0.89, 0], [0, 0, -1.7]]}, {"site": "F2", "mean": -1.17, "tensor": [[-1.48, -0.36, 0], [-0.36, -1.09, 0], [0, 0, -0.93]]}], "infrared_active_frequencies_cm-1": [73, 108, 122, 169, 170, 259, 262, 459, 461], "permittivity_that_each_adds": [3.09, 0.59, 0.17, 0.48, 0.63, 0.07, 0.04, 0.24, 0.47], "other_optical_frequencies_cm-1": [17, 81, 88, 107, 151, 222, 235, 395, 396, 507], "highest_polar_longitudinal_frequency_cm-1": 544}, "measured": ["The measured highest Raman-active phonon that isn't an LO mode is 506 cm⁻¹, between 223 and 252 K, by Raman scattering, on a single crystal (Vtyurin et al., OAJ Materials and Devices, 2021).", "A measured frequency includes anharmonicity, which a harmonic one leaves out, and a mode that the measurement doesn't see can lie higher."], "ground_state": {"method": "r²SCAN", "program": "dft", "energy_above_hull_meV_per_atom": 0, "magnetic_order": "none"}, "notes_on_the_results": {"notes": ["Of the 5.78 that the ions add to the mean permittivity, 3.09 comes from the vibration at 73 cm⁻¹ (kinetic energy 50% Rb and 38% F), 0.63 from that at 170 cm⁻¹ (57% K and 40% F) and 0.59 from that at 108 cm⁻¹ (54% Rb, 27% F and 10% K). The polar vibrations' mean frequency, weighted by what each adds and taken over inverse squares, is 92 cm⁻¹.", "The lowest optical vibration's kinetic energy is 72% F and 28% Rb, and the highest one's 100% F.", "The lowest frequency is too near zero to tell whether the crystal would distort, since for such a vibration a real one under 20 cm⁻¹ can't be told from an imaginary one.", "The structure's symmetry forbids piezoelectricity."]}, "run_times": {"this_property": ["r²SCAN DFPT Γ-point phonons, permittivity and Born charges with their ground state (10 atoms, 4×4×4 k-mesh, further k-points of its own for the field's response): 16 s on 16 vCPUs (AMD EPYC)."]}}